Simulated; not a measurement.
{"formula": "Y2Ir2O7", "space_group": "Fd-3m", "property": "thermal expansion", "method": {"name": "the quasi-harmonic approximation to first order (Grüneisen's relation), by finite displacements in r²SCAN", "program": "The DFT code for the forces and stresses, with our own scripts for the phonons and their sums", "known_error": "In our test of r²SCAN on 24 metals, mostly elements, the mean coefficient near 300 K was typically 10% from the measured one, and nine in ten were within 27%."}, "notes": ["The phonons are frozen waves at one special wavevector, in a supercell of 44 atoms, with the crystal pulled and pushed by up to 0.8%.", "The modes and the stiffness are kept as at 0 K, so above 300 K a real crystal's coefficient usually rises further than these do.", "The full quasi-harmonic approximation, which lets the crystal soften as it swells and here, as a simplification, takes each frequency as a straight line in the strain, is no surer than the first order.", "In our test, a finer set of wavevectors typically moved the Grüneisen parameter of a group of modes by under 0.1, but by up to 0.4, and its mean frequency by up to 6%.", "The listed modes are at the volume of 0 K, and their Grüneisen parameters are for pressure from all sides. A single mode's is less sure than a group's, above all at a low frequency.", "Left out are defects, melting and other changes of phase, and any anharmonicity beyond the modes' shift with strain.", "The spins are held in their order of 0 K at every temperature, so the change of volume as that order is lost, as in Invar, is left out too, as is their heat capacity.", "In our test of r²SCAN on magnetic metals, the mean coefficient was 1% too high for Fe, 18% too high for Co, 19% too low for Ni (against values from memory), and 2.4 times the measured one for Cr, which is near its Néel point.", "A mean coefficient is over the directions, and at one temperature unless a range is named. The bulk moduli are Reuss's bound. Those at 0 and 300 K are the static lattice's at those temperatures' volumes, so they have only the softening that comes from swelling. The modes are grouped by frequency, and their Grüneisen parameters are weighted by heat capacity. Those, the thermal pressures and any compliances are at the volume of 0 K with zero-point motion, and the mean coefficient is the thermal pressure over three times the modulus there.", "The values leave out spin–orbit coupling.", "The remaining notes are on the crystal's structure and ground state.", "Without a U, r²SCAN can turn an insulating oxide or halide with moments into a metal.", "The magnetic orders were compared without spin–orbit coupling, which is strong on Ir, and can change which is lowest.", "r²SCAN can give a metal moments that are too large, or that the real one lacks, and can choose the wrong order."], "caution": "The crystal's structure or ground state is in some doubt; see the notes after the results.", "values": {"mean_linear_expansion_at_300_K_1e-6_per_K": 6.8, "mean_linear_expansion_by_temperature_1e-6_per_K": {"100 K": 3.1, "200 K": 5.5, "300 K": 6.8, "400 K": 7.5, "500 K": 7.9, "700 K": 8.2, "1000 K": 8.4, "1300 K": 8.4}, "mean_linear_expansion_from_300_to_1000_K_1e-6_per_K": 8.0, "fully_quasi_harmonic_expansion_at_300_K_1e-6_per_K": 7.1, "electrons_part_of_expansion_1e-6_per_K": -0.1, "mean_gruneisen_parameter_at_300_K": 1.62, "mean_frequency_by_third_of_the_modes_cm-1": {"lowest": 145, "middle": 337, "highest": 581}, "gruneisen_parameter_by_third_of_the_modes": {"lowest": 2.0, "middle": 1.4, "highest": 1.5}, "part_of_mean_expansion_by_third_of_the_modes_1e-6_per_K": {"lowest": 3.4, "middle": 2.0, "highest": 1.5}, "thermal_pressure_at_300_K_MPa_per_K": 4.3, "zero_point_swelling_percent_of_volume": 0.64, "volume_at_300_K_Å3_per_atom": 12.05, "density_at_300_K_g_per_cm3": 8.45, "static_bulk_modulus_GPa": 216, "bulk_modulus_at_0_K_GPa": 211, "bulk_modulus_at_300_K_GPa": 208, "heat_capacity_at_constant_pressure_at_300_K_J_per_K_mol_atoms": 19.6, "specific_heat_at_300_K_J_per_g_K": 0.319, "electrons_part_of_heat_capacity_J_per_K_mol_atoms": 0.2, "calculated_wavevectors": [{"at": "X", "modes_as_cm-1_and_gruneisen_parameter": [[93, 3.1], [93, 3.1], [98, 0.8], [98, 0.8], [107, 2.6], [107, 2.6], [108, 1.9], [108, 1.9], [147, 2.3], [147, 2.3], [161, 0.9], [161, 0.9], [163, 3.4], [163, 3.4], [166, 1.9], [166, 1.9], [171, 1.99], [171, 1.99], [176, 0.72], [176, 0.72], [210, 2.16], [210, 2.16], [211, 1.3], [211, 1.3], [256, 1.45], [256, 1.45], [286, 1.38], [286, 1.38], [299, 1.71], [299, 1.71], [309, 1.32], [309, 1.32], [328, 1.27], [328, 1.27], [368, 1.29], [368, 1.29], [389, 1.57], [389, 1.57], [399, 0.92], [399, 0.92], [430, 1.33], [430, 1.33], [435, 1.43], [435, 1.43], [453, 0.94], [453, 0.94], [456, 1.43], [456, 1.43], [465, 1.47], [465, 1.47], [565, 1.21], [565, 1.21], [577, 1.22], [577, 1.22], [611, 1.86], [611, 1.86], [643, 1.75], [643, 1.75], [644, 1.77], [644, 1.77], [645, 1.83], [645, 1.83], [658, 1.7], [658, 1.7], [678, 1.65], [678, 1.65]]}]}, "structure": {"origin_choice": 2, "cell": {"a": 10.164}, "sites": [["Y", "16c", 0, 0, 0], ["Ir", "16d", 0.5, 0.5, 0.5], ["O", "8a", 0.125, 0.125, 0.125], ["O", "48f", 0.4128, 0.125, 0.125]], "relaxed_in": "r²SCAN", "starting_structure": "a calculated one from the Materials Project"}, "ground_state": {"method": "r²SCAN", "program": "dft", "energy_above_hull_meV_per_atom": 0, "magnetic_order": "ferromagnetic"}, "notes_on_the_results": {"notes": ["The wavevectors were chosen by the learned potential PET-OMat, which gives 8.0 × 10⁻⁶/K for the mean coefficient, on a structure that the potential relaxed and DFT didn't. In our tests on smaller cells such a set typically missed a denser one's mean coefficient by 1%, and one time in ten by 4%.", "No mode at these wavevectors has a negative Grüneisen parameter.", "In DFT the crystal has no imaginary mode at the wavevectors that were calculated for these numbers, near the volume that zero-point motion gives it. The electrons are smeared by 0.25 eV, which can hide an instability that comes from states near the Fermi level. The crystal is stable throughout the zone in the learned potential PET-OMat, on a structure that the potential relaxed and DFT didn't.", "A separate calculation of its harmonic spectrum, by frozen waves, found no imaginary mode at its own wavevectors.", "The remaining notes are on the crystal's structure and ground state.", "The Ir ions lie on a symmetry axis and, by a rough count from the net moment, may have their d level partly filled, and no run started from a Jahn–Teller distortion that alternates from ion to ion. So r²SCAN could have missed a gap that needs such a distortion, or an order of the orbitals or charges.", "Spin–orbit coupling takes the ground state's density of states at the Fermi level from 0.25 to 0.39 per eV per atom.", "Spin–orbit coupling takes the ground state's largest spin moment from 0.50 to 0.26 μB."]}, "run_times": {"this_property": ["The learned potential PET-OMat, relaxation, and quasi-harmonic phonons in supercells (22-atom unit cell): 2.7 min on 4 vCPUs (AMD EPYC).", "r²SCAN single point, 16 runs (spin-polarised): from 8 s (22 atoms, 6×6×6 k-mesh) to 1.9 min (44 atoms, 60 k-points) on 16 vCPUs (AMD EPYC), summing to 18 min.", "r²SCAN single point, 2 runs (22 atoms, 6×6×6 k-mesh, spin-polarised): 31 to 39 s each on 4 vCPUs (AMD EPYC).", "Together these used 5.2 vCPU-hours."]}}